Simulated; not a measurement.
{"formula": "TiCl2", "space_group": "P-3m1", "property": "surface energy and band edges", "of": {"face": "(1 1 -2 2)", "termination": "half a plane of Cl, with Ti at 0.76 Å, 2 Cl at 1.54 Å and Ti at 2.32 Å beneath it as cut"}, "method": {"name": "r²SCAN+U+rVV10 (U = 1.4 eV on Ti) on a slab, with HSE06 for the band edges that are marked so", "program": "dft", "known_error": "Magnets with a gap are untested, and on ten faces of other crystals ionisation energies were on average 0.8 eV too low in r²SCAN and 0.4 eV off in HSE06, and up to 1.7 and 1.1 too low. No slab in those tests had a U."}, "notes": ["The slab was started in the crystal's magnetic order, and no other was tried at the face.", "Layers, chains or molecules can stay where the learned potential left them, with forces under the limit, so the outer atoms' moves are unsure.", "The moments are sizes, for each element's outermost atoms, however deep those lie. Each is within a sphere whose radius is about 0.4 of its atom's shortest bond, so a change in that bond at the face changes the value by that alone.", "The cut leaves half of one plane on each side, and a face that ends in a whole plane can have very different values.", "The cut breaks 9.1 Ti–Cl (2.55 Å) bonds per nm², for the two new faces together.", "The slab is bare and stoichiometric. A learned potential (PET-OMat) chose its cut and starting positions, from which r²SCAN+U+rVV10 relaxed it, with its middle held. A reconstruction may have been missed.", "The remaining notes are on the crystal's structure and ground state.", "In our tests on five chlorides and bromides, the gap in r²SCAN with a U was up to 1.5 eV too narrow.", "r²SCAN+U+rVV10 can choose the wrong magnetic order, or give one to a crystal that really has none."], "caution": "Some of these results are doubtful; see the notes after them.", "structure": {"cell": {"a": 3.705, "c": 5.792}, "sites": [["Ti", "1a", 0, 0, 0], ["Cl", "2d", "1/3", "2/3", 0.2416]], "relaxed_in": "r²SCAN+U+rVV10 (U = 1.4 eV on Ti)", "starting_structure": "a calculated one from the Materials Project", "slab": {"atoms": 42, "thickness_A": 21.9, "surface_cell": {"a": 6.39, "b": 6.88, "gamma": 89.6}}}, "values": {"surface_energy_J_per_m2": null, "ionisation_energy_eV": 5.01, "electron_affinity_eV": 2.94, "ionisation_energy_hse06_eV": 5.17, "electron_affinity_hse06_eV": 2.55, "gap_at_face_eV": 2.08, "tensile_surface_stress_averaged_over_directions_N_per_m": 0.0, "outer_atoms_move_out_from_slab_middle_A": {"Cl": 0.03}, "moment_within_spheres_of_topmost_atoms_μB": {"Ti": 1.5}, "their_moment_within_spheres_in_the_crystal_μB": {"Ti": 1.54}}, "ground_state": {"method": "r²SCAN+U+rVV10", "program": "dft", "energy_above_hull_meV_per_atom": 0, "magnetic_order": "antiferromagnetic", "kind_of_order_is_decided_in_this_method": false}, "notes_on_the_results": {"notes": ["Relaxed in a learned potential, the crystal would itself distort in this face's cell. That may have lowered the surface energy by up to 0.52 J/m², so it isn't given as a value. The slab's free planes may have distorted too, so its other values are less sure.", "In HSE06 the crystal and the slab may have their open shells in different states, so its band edges are less sure.", "In the slab's middle, the orbitals that have a U started from the crystal's own filling. Near its faces they went on from a thinner slab's, which had started from that too. The free atoms were slightly shaken. Some or all of the outer Ti ions ended in another filling than the crystal's. The outer ions' other fillings weren't searched, and one may lie lower.", "The remaining notes are on the crystal's structure and ground state.", "The crystal's relaxation moved far from the starting structure.", "The lowest calculated mixture of competing phases rests on the fitted energy of Ti, with which that metal's compounds are usually off by 0.1 eV for each of its atoms, and seldom by over 0.3. Alloys and other metal-rich compounds of Ti are left out in r²SCAN+U+rVV10, and one of them might lower the mixture.", "The magnetic order is undecided, since the states that were compared may fill their orbitals differently.", "In its magnetic order, a distortion strains the crystal by up to 0.6%, which is averaged out in the structure that is given."]}, "run_times": {"this_property": ["The learned potential PET-OMat, first guess at the structure, which DFT may not use (6 atoms): 9 s on 4 vCPUs (Intel Xeon).", "The learned potential PET-OMat, screening and relaxations of candidate slabs, 3 runs (at most 96 atoms): from 49 s (1 face) to 84 s (12 faces) on 16 vCPUs, summing to 3.1 min.", "r²SCAN+U+rVV10 relaxation in a fixed cell, 11 runs (spin-polarised): from 11 s (6 atoms, 120 k-points, 4 steps) to 6.9 min (48 atoms, 6 k-points, cell with vacuum, 7 steps) on 16 vCPUs, summing to 27 min.", "r²SCAN+U+rVV10 single point, 3 runs (6 atoms, spin-polarised): from 8 s (120 k-points) to 16 s (112 k-points) on 4 vCPUs (AMD EPYC), summing to 33 s.", "r²SCAN+U+rVV10 single point, 12 runs (spin-polarised, cell with vacuum): from 8 s (18 atoms, 8 k-points) to 75 s (66 atoms, 8 k-points) on 16 vCPUs, summing to 7.7 min.", "r²SCAN+U+rVV10 single point with band energies, 4 runs (spin-polarised, cell with vacuum): from 60 s (42 atoms, 12 k-points, bands at 20 k-points) to 3.4 min (66 atoms, 8 k-points, bands at 17 k-points) on 16 vCPUs, summing to 8.4 min.", "r²SCAN+U+rVV10 single point with band energies (6 atoms, 54 k-points, bands at 1 k-point, spin-polarised): 6 s on 4 vCPUs (AMD EPYC).", "HSE06 single point with band energies (6 atoms, 54 k-points, bands at 5 k-points, spin-polarised): 23 s on 16 vCPUs (AMD EPYC).", "HSE06 single point, 4 runs (spin-polarised, cell with vacuum): from 8.6 min (18 atoms, 8 k-points) to 37 min (48 atoms, 2 k-points) on 16 vCPUs, summing to 90 min.", "Together these used 37 vCPU-hours.", "These runs were for 4 cuts of its faces together."]}}